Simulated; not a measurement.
{"material": "La₀.₅Y₀.₅ScO₃/Ba₀.₅Sr₀.₅Zr₀.₂₅Ti₀.₇₅O₃ on Ba₀.₅Sr₀.₅Zr₀.₂₅Ti₀.₇₅O₃(001)", "family": "junctions of perovskite oxides", "design": {"substrate": "Ba0.5Sr0.5Zr0.25Ti0.75O3", "face": "001", "first": "La0.5Y0.5ScO3", "second": "Ba0.5Sr0.5Zr0.25Ti0.75O3"}, "junction": "La₀.₅Y₀.₅ScO₃/Ba₀.₅Sr₀.₅Zr₀.₂₅Ti₀.₇₅O₃ on Ba₀.₅Sr₀.₅Zr₀.₂₅Ti₀.₇₅O₃(001)", "structure": "perovskite", "substrate": "Ba₀.₅Sr₀.₅Zr₀.₂₅Ti₀.₇₅O₃", "face": "(001)", "method": {"program": "dft", "version": "0.2.0 for most permittivities and relaxations of superlattices", "settings": "PAW at 520 eV. Each layer is relaxed in r²SCAN as a strained bulk crystal. Its band edges are those of a dielectric-dependent hybrid, which is PBE0 with its share of exact exchange set once to the inverse of the layer's electronic permittivity in r²SCAN. r²SCAN adds the shifts from a finer k-mesh and from spin–orbit coupling. The potentials at the atoms of an r²SCAN superlattice line up the two layers, whose middles are held while the interfaces relax, and the barriers are the mean of its two interfaces'."}, "check_against_measurements": {"summary": "The barrier for holes was compared with five measured junctions (Schafranek et al., 2011; Treske et al., 2015; Baniecki et al., 2017; Kim et al., 2019; Hoffmann et al., 2026), which are too few for a verdict. Two of the five are photoemission values that their authors think 0.3 and 0.4 eV too small, and two more junctions were left out since laboratories disagree. Its mean error was 0.58 eV in a value, more than the measured values' mean size of 0.34 eV, and 0.43 eV in a change between two junctions, which beats predicting no change (0.73 eV) only through one of the five. Two barriers calculated as 1.1 eV were measured as 0.16 and 0.30 eV, and one calculated as −0.54 eV as 0.15 eV. HSE06, which hadn't been chosen beforehand, did better on the same five, with 0.37 eV in a value and 0.16 eV in a change. The barrier for electrons did worse than predicting no change, with a mean error of 1.2 eV on six junctions, whose values were derived from valence offsets and gaps, or from tunnelling fits that their authors call underestimates (Kim et al., 2017 and 2019; Cho et al., 2021). Alloys and the gaps are unchecked.", "properties": {"barrier for holes": {"bar": "missed, with too few cases, an error in a change of 0.43 eV, against a bar of 0.35 and 0.73 for predicting no change, and an error in a value of 0.58 eV, against a bar of 0.17", "least_change_taken_as_resolved": "0.75 eV"}}, "failed": {"barrier for electrons": "an error in a change of 0.83 eV, against a bar of 0.13 and 0.27 for predicting no change"}}, "warnings": "An alloy is one small ordered cell, the interfaces are undoped, and the atoms don't vibrate. Whether a layer could be grown, or would relax its strain, separate or take another structure, is untested. Each bulk layer keeps a centre of inversion, so a ferroelectric is calculated unpolarised. The superlattice's free planes can polarise. In five junctions with a titanate, barring their moves in the plane changed the r²SCAN line-up by up to 0.05 eV. Relaxed in the DFT code's r²SCAN, eleven alloys' lattice constants lay from 0.1% below to 0.8% above the interpolated ones, so an alloy's strains can be out by that much. Two B cations in equal amounts are in rock-salt order, whose gap may be far from a random alloy's. The layers share an AO plane at one interface and a BO₂ plane at the other, and the barriers are the mean of the two. Those planes leave no charge even where the cations' valences differ, so any electron gas is left out.", "definitions": "The barrier for electrons is the second layer's conduction edge less the first's, and that for holes is the first's valence edge less the second's. Of the four methods, the last is the result, and the only one that the check against measurements speaks of. The substrate only sets the lattice in the plane. Strain is positive under tension, against a lattice that in an alloy is interpolated linearly between calculated ones.", "barriers_from_the_first_layer_into_the_second_eV": {"r²SCAN": {"electrons": -2.316, "holes": 0.013}, "HSE06": {"electrons": -2.532, "holes": 0.015}, "dielectric-dependent hybrid": {"electrons": -2.636, "holes": -0.189}, "that hybrid with spin–orbit coupling": {"electrons": -2.641, "holes": -0.173}}, "calculated_alignment": "straddling (type I)", "layers": [{"material": "La₀.₅Y₀.₅ScO₃", "is_an_ordered_model_of_an_alloy": true, "strains_along_the_cell_vectors_in_the_plane_percent": [0.11, 0.11], "principal_strains_in_the_plane_percent": [0.11, 0.11], "strain_along_the_growth_percent": 0.18, "mean_bonds_A": {"Sc–O": 2.105}, "mean_B_O_B_angles_degrees": {"in the plane": 145.0, "across the plane": 142.1}, "electronic_permittivity_r2scan": 4.5, "share_of_exact_exchange": 0.222, "orbitals_of_the_edges_r2scan": {"valence": {"O 2p": 0.952, "La 5p": 0.012, "La 5d": 0.012, "Y 4d": 0.015}, "conduction": {"O 2p": 0.038, "Sc 3d": 0.688, "La 5d": 0.098, "La 4f": 0.153, "Y 4d": 0.023}}, "gap_eV": {"r²SCAN": 4.559, "HSE06": 5.854, "dielectric-dependent hybrid": 6.32, "that hybrid with spin–orbit coupling": 6.305}, "structure_before_relaxing_A": {"symbols": ["O", "O", "O", "O", "O", "O", "O", "O", "O", "O", "O", "O", "Sc", "Sc", "Sc", "Sc", "La", "Y", "La", "Y"], "cell": [[5.659, 0.0, 0.0], [0.0, 5.659, 0.0], [0.0, 0.0, 7.989913]], "positions": [[1.273275, 1.556225, -0.199737], [4.102775, 1.273275, 0.199737], [1.556225, 4.385725, -0.199737], [4.385725, 4.102775, 0.199737], [0.282966, 0.0, 1.997478], [2.546534, 2.8295, 1.997478], [1.273275, 1.556225, 4.194693], [4.102775, 1.273275, 3.79522], [1.556225, 4.385725, 4.194693], [4.385725, 4.102775, 3.79522], [-0.282966, 0.0, 5.992435], [3.112466, 2.8295, 5.992435], [0.0, 0.0, 0.0], [2.8295, 2.8295, 0.0], [0.0, 0.0, 3.994956], [2.8295, 2.8295, 3.994956], [2.8295, 0.0, 1.997478], [0.0, 2.8295, 1.997478], [2.8295, 0.0, 5.992435], [0.0, 2.8295, 5.992435]]}, "structure_after_relaxing_A": {"symbols": ["O", "O", "O", "O", "O", "O", "O", "O", "O", "O", "O", "O", "Sc", "Sc", "Sc", "Sc", "La", "Y", "La", "Y"], "cell": [[5.659, 0.0, 0.0], [0.0, 5.659, 0.0], [0.0, 0.0, 8.009714]], "positions": [[1.107279, 1.731084, 7.490955], [3.971458, 1.14117, 0.433834], [1.687542, 4.51783, 7.57588], [4.551721, 3.927916, 0.518759], [0.55968, 0.321641, 2.002429], [2.11711, 2.992236, 2.002429], [1.107279, 1.731084, 4.523616], [3.971458, 1.14117, 3.571023], [1.687542, 4.51783, 4.438692], [4.551721, 3.927916, 3.486098], [5.09932, -0.321641, 6.007286], [3.54189, 2.666764, 6.007286], [-0.0, -0.0, -0.0], [2.8295, 2.8295, -0.0], [-0.0, -0.0, 4.004857], [2.8295, 2.8295, 4.004857], [2.879326, -0.261681, 2.002429], [-0.088763, 2.542804, 2.002429], [2.779674, 0.261681, 6.007286], [0.088763, 3.116196, 6.007286]]}}, {"material": "Ba₀.₅Sr₀.₅Zr₀.₂₅Ti₀.₇₅O₃", "is_an_ordered_model_of_an_alloy": true, "strains_along_the_cell_vectors_in_the_plane_percent": [0.0, 0.0], "principal_strains_in_the_plane_percent": [0.0, 0.0], "strain_along_the_growth_percent": 0.25, "mean_bonds_A": {"Zr–O": 2.072, "Ti–O": 1.98}, "mean_B_O_B_angles_degrees": {"in the plane": 177.7, "across the plane": 179.9}, "electronic_permittivity_r2scan": 5.37, "share_of_exact_exchange": 0.186, "orbitals_of_the_edges_r2scan": {"valence": {"O 2p": 0.997}, "conduction": {"Ti 3d": 0.995}}, "gap_eV": {"r²SCAN": 2.256, "HSE06": 3.337, "dielectric-dependent hybrid": 3.495, "that hybrid with spin–orbit coupling": 3.492}, "structure_before_relaxing_A": {"symbols": ["O", "O", "O", "O", "O", "O", "O", "O", "O", "O", "O", "O", "Zr", "Ti", "Ti", "Ti", "Ba", "Sr", "Ba", "Sr"], "cell": [[5.659, 0.0, 0.0], [0.0, 5.659, 0.0], [0.0, 0.0, 8.004]], "positions": [[1.273275, 1.556225, -0.200076], [4.102775, 1.273275, 0.200076], [1.556225, 4.385725, -0.200076], [4.385725, 4.102775, 0.200076], [0.282984, 0.0, 2.001], [2.546516, 2.8295, 2.001], [1.273275, 1.556225, 4.202076], [4.102775, 1.273275, 3.801924], [1.556225, 4.385725, 4.202076], [4.385725, 4.102775, 3.801924], [-0.282984, 0.0, 6.003], [3.112484, 2.8295, 6.003], [0.0, 0.0, 0.0], [2.8295, 2.8295, 0.0], [0.0, 0.0, 4.002], [2.8295, 2.8295, 4.002], [2.8295, 0.0, 2.001], [0.0, 2.8295, 2.001], [2.8295, 0.0, 6.003], [0.0, 2.8295, 6.003]]}, "structure_after_relaxing_A": {"symbols": ["O", "O", "O", "O", "O", "O", "O", "O", "O", "O", "O", "O", "Zr", "Ti", "Ti", "Ti", "Ba", "Sr", "Ba", "Sr"], "cell": [[5.659, 0.0, 0.0], [0.0, 5.659, 0.0], [0.00012, 7.9e-05, 8.023694]], "positions": [[1.408439, 1.513132, 8.024743], [4.181355, 1.444568, -0.00026], [1.477765, 4.214511, 8.023954], [4.250681, 4.145947, -0.001049], [-0.000645, -0.000533, 2.081778], [2.830593, 2.829841, 2.035337], [1.397924, 1.433022, 4.011019], [4.271504, 1.443217, 4.012084], [1.387615, 4.215862, 4.01161], [4.261196, 4.226057, 4.012676], [5.659765, 0.000611, 5.941917], [2.828527, 2.829237, 5.988358], [0.0, -0.0, 0.0], [2.8295, 2.8295, 0.0], [6e-05, 3.9e-05, 4.011847], [2.82956, 2.829539, 4.011847], [2.829394, 2.1e-05, 2.047719], [-0.000341, 2.829552, 2.07324], [2.829726, 5.7e-05, 5.975976], [0.000461, 2.829526, 5.950455]]}}], "superlattice": {"thicknesses_A": {"Ba₀.₅Sr₀.₅Zr₀.₂₅Ti₀.₇₅O₃": 22.1, "La₀.₅Y₀.₅ScO₃": 26.0}, "atoms_held": [1, 3, 6, 8, 11, 14, 17, 20, 23, 26, 29, 31, 34, 36, 39, 42, 45, 48, 51, 53, 56, 59, 63, 66, 70, 73, 76, 79, 82, 85, 89, 92, 95, 98, 102, 105, 108, 111, 115, 118], "structure_before_relaxing_A": {"symbols": ["O", "O", "O", "O", "O", "O", "O", "O", "O", "O", "O", "O", "O", "O", "O", "O", "O", "O", "O", "O", "O", "O", "O", "O", "O", "O", "O", "O", "O", "O", "O", "O", "O", "Zr", "Zr", "Zr", "Ti", "Ti", "Ti", "Ti", "Ti", "Ti", "Ti", "Ti", "Ba", "Ba", "Ba", "Sr", "Sr", "Sr", "Ba", "Ba", "Sr", "Sr", "Sr", "O", "O", "O", "O", "O", "O", "O", "O", "O", "O", "O", "O", "O", "O", "O", "O", "O", "O", "O", "O", "O", "O", "O", "O", "O", "O", "O", "O", "O", "O", "O", "O", "O", "O", "O", "O", "O", "O", "O", "Sc", "Sc", "Sc", "Sc", "Sc", "Sc", "Sc", "Sc", "Sc", "Sc", "Sc", "Sc", "Sc", "La", "La", "La", "Y", "Y", "Y", "La", "La", "La", "La", "Y", "Y", "Y"], "cell": [[5.659, 0.0, 0.0], [0.0, 5.659, 0.0], [0.00033, 0.000217, 48.096729]], "positions": [[1.408319, 1.513053, 0.001049], [1.408439, 1.513132, 8.024743], [1.408559, 1.513211, 16.048437], [4.181475, 1.444647, 8.023434], [4.181595, 1.444726, 16.047128], [1.477645, 4.214432, 0.00026], [1.477765, 4.214511, 8.023954], [1.477885, 4.21459, 16.047648], [4.250801, 4.146026, 8.022645], [4.250921, 4.146105, 16.046339], [5.658355, 5.658467, 2.081778], [5.658475, 5.658546, 10.105472], [5.658595, 5.658625, 18.129166], [2.830593, 2.829841, 2.035337], [2.830713, 2.82992, 10.059031], [2.830833, 2.829999, 18.082725], [1.397924, 1.433022, 4.011019], [1.398044, 1.433101, 12.034713], [1.398164, 1.43318, 20.058407], [4.271504, 1.443217, 4.012084], [4.271624, 1.443296, 12.035778], [4.271744, 1.443375, 20.059472], [1.387615, 4.215862, 4.01161], [1.387735, 4.215941, 12.035304], [1.387855, 4.21602, 20.058998], [4.261196, 4.226057, 4.012676], [4.261316, 4.226136, 12.03637], [4.261436, 4.226215, 20.060064], [0.000765, 0.000611, 5.941917], [0.000885, 0.00069, 13.965611], [2.828527, 2.829237, 5.988358], [2.828647, 2.829316, 14.012052], [2.828767, 2.829395, 22.035746], [0.0, 0.0, -0.0], [0.00012, 7.9e-05, 8.023694], [0.00024, 0.000158, 16.047388], [2.82962, 2.829579, 8.023694], [2.82974, 2.829658, 16.047388], [6e-05, 3.9e-05, 4.011847], [0.00018, 0.000118, 12.035541], [0.0003, 0.000197, 20.059235], [2.82956, 2.829539, 4.011847], [2.82968, 2.829618, 12.035541], [2.8298, 2.829697, 20.059235], [2.829394, 2.1e-05, 2.047719], [2.829514, 0.0001, 10.071413], [2.829634, 0.000179, 18.095107], [5.658659, 2.829552, 2.07324], [5.658779, 2.829631, 10.096934], [5.658899, 2.82971, 18.120628], [2.829726, 5.7e-05, 5.975976], [2.829846, 0.000136, 13.99967], [0.000461, 2.829526, 5.950455], [0.000581, 2.829605, 13.974149], [0.000701, 2.829684, 21.997843], [1.107609, 1.731301, 23.548828], [1.107609, 1.731301, 31.558542], [1.107609, 1.731301, 39.568256], [3.971788, 1.141387, 24.501421], [3.971788, 1.141387, 32.511135], [3.971788, 1.141387, 40.520849], [3.971458, 1.14117, 0.433834], [1.687872, 4.518047, 23.633753], [1.687872, 4.518047, 31.643467], [1.687872, 4.518047, 39.653181], [4.552051, 3.928133, 24.586346], [4.552051, 3.928133, 32.59606], [4.552051, 3.928133, 40.605774], [4.551721, 3.927916, 0.518759], [0.56001, 0.321858, 26.070016], [0.56001, 0.321858, 34.07973], [0.56001, 0.321858, 42.089444], [2.11744, 2.992453, 26.070016], [2.11744, 2.992453, 34.07973], [2.11744, 2.992453, 42.089444], [1.107609, 1.731301, 28.591203], [1.107609, 1.731301, 36.600917], [1.107609, 1.731301, 44.610631], [3.971788, 1.141387, 27.63861], [3.971788, 1.141387, 35.648324], [3.971788, 1.141387, 43.658038], [1.687872, 4.518047, 28.506279], [1.687872, 4.518047, 36.515993], [1.687872, 4.518047, 44.525707], [4.552051, 3.928133, 27.553685], [4.552051, 3.928133, 35.563399], [4.552051, 3.928133, 43.573113], [5.09965, 5.337576, 22.065159], [5.09965, 5.337576, 30.074873], [5.09965, 5.337576, 38.084587], [5.09965, 5.337576, 46.094301], [3.54222, 2.666981, 30.074873], [3.54222, 2.666981, 38.084587], [3.54222, 2.666981, 46.094301], [0.00033, 0.000217, 24.067587], [0.00033, 0.000217, 32.077301], [0.00033, 0.000217, 40.087015], [2.82983, 2.829717, 24.067587], [2.82983, 2.829717, 32.077301], [2.82983, 2.829717, 40.087015], [2.8295, 2.8295, -0.0], [0.00033, 0.000217, 28.072444], [0.00033, 0.000217, 36.082158], [0.00033, 0.000217, 44.091872], [2.82983, 2.829717, 28.072444], [2.82983, 2.829717, 36.082158], [2.82983, 2.829717, 44.091872], [2.879656, 5.397536, 26.070016], [2.879656, 5.397536, 34.07973], [2.879656, 5.397536, 42.089444], [5.570567, 2.543021, 26.070016], [5.570567, 2.543021, 34.07973], [5.570567, 2.543021, 42.089444], [2.780004, 0.261898, 22.065159], [2.780004, 0.261898, 30.074873], [2.780004, 0.261898, 38.084587], [2.780004, 0.261898, 46.094301], [0.089093, 3.116413, 30.074873], [0.089093, 3.116413, 38.084587], [0.089093, 3.116413, 46.094301]]}, "structure_after_relaxing_A": {"symbols": ["O", "O", "O", "O", "O", "O", "O", "O", "O", "O", "O", "O", "O", "O", "O", "O", "O", "O", "O", "O", "O", "O", "O", "O", "O", "O", "O", "O", "O", "O", "O", "O", "O", "Zr", "Zr", "Zr", "Ti", "Ti", "Ti", "Ti", "Ti", "Ti", "Ti", "Ti", "Ba", "Ba", "Ba", "Sr", "Sr", "Sr", "Ba", "Ba", "Sr", "Sr", "Sr", "O", "O", "O", "O", "O", "O", "O", "O", "O", "O", "O", "O", "O", "O", "O", "O", "O", "O", "O", "O", "O", "O", "O", "O", "O", "O", "O", "O", "O", "O", "O", "O", "O", "O", "O", "O", "O", "O", "O", "Sc", "Sc", "Sc", "Sc", "Sc", "Sc", "Sc", "Sc", "Sc", "Sc", "Sc", "Sc", "Sc", "La", "La", "La", "Y", "Y", "Y", "La", "La", "La", "La", "Y", "Y", "Y"], "cell": [[5.659, 0.0, 0.0], [0.0, 5.659, 0.0], [0.00033, 0.000217, 48.096729]], "positions": [[1.153747, 1.68107, -0.488602], [1.408439, 1.513132, 8.024743], [1.476346, 1.432726, 16.007469], [4.181475, 1.444647, 8.023434], [4.253717, 1.52837, 16.106608], [1.677847, 4.475732, -0.442496], [1.477765, 4.214511, 8.023954], [1.380942, 4.133348, 15.996946], [4.250801, 4.146026, 8.022645], [4.161451, 4.223535, 16.097423], [5.795964, 5.773076, 2.075088], [5.658475, 5.658546, 10.105472], [5.771341, 5.614864, 18.145644], [2.650927, 2.829797, 2.101622], [2.830713, 2.82992, 10.059031], [2.671157, 2.827477, 18.080121], [1.416151, 1.447759, 4.118222], [1.398044, 1.433101, 12.034713], [1.367925, 1.403587, 20.263231], [4.24272, 1.480834, 3.998169], [4.271624, 1.443296, 12.035778], [4.250361, 1.362525, 19.927511], [1.347229, 4.236624, 4.085694], [1.387735, 4.215941, 12.035304], [1.535169, 4.285808, 20.282896], [4.281557, 4.267613, 3.972106], [4.261316, 4.226136, 12.03637], [4.310249, 4.154192, 19.900573], [-0.0374, 0.039517, 5.949204], [0.000885, 0.00069, 13.965611], [2.862771, 2.849097, 6.021973], [2.828647, 2.829316, 14.012052], [3.169112, 2.725014, 21.949039], [-0.027717, 0.012529, -0.019989], [0.00012, 7.9e-05, 8.023694], [-0.007197, 0.007909, 16.060336], [2.82962, 2.829579, 8.023694], [2.799914, 2.83881, 16.057615], [0.010389, -0.122069, 4.031036], [0.00018, 0.000118, 12.035541], [-0.036676, 0.12948, 20.106287], [2.80184, 2.704197, 4.025714], [2.82968, 2.829618, 12.035541], [2.890517, 2.979527, 20.07689], [2.843518, -0.07179, 2.106953], [2.829514, 0.0001, 10.071413], [2.819034, 0.035774, 18.0838], [5.670603, 2.755044, 2.199571], [5.658779, 2.829631, 10.096934], [5.666705, 2.873579, 18.063809], [2.831009, -0.031685, 6.004813], [2.829846, 0.000136, 13.99967], [-0.02182, 2.77728, 6.004806], [0.000581, 2.829605, 13.974149], [0.033865, 2.970236, 22.013291], [1.237009, 1.606476, 23.636933], [1.107609, 1.731301, 31.558542], [1.110092, 1.731228, 39.55527], [4.035518, 1.149012, 24.396114], [3.971788, 1.141387, 32.511135], [3.979129, 1.150994, 40.51085], [3.909557, 1.04846, 0.075205], [1.801038, 4.569329, 23.687659], [1.687872, 4.518047, 31.643467], [1.685956, 4.518829, 39.64367], [4.582557, 3.910405, 24.526731], [4.552051, 3.928133, 32.59606], [4.550095, 3.934562, 40.585302], [4.677088, 3.850959, 0.213362], [0.561187, 0.299072, 26.072359], [0.56001, 0.321858, 34.07973], [0.567795, 0.334509, 42.062794], [2.122482, 2.994461, 26.060564], [2.11744, 2.992453, 34.07973], [2.107253, 2.990747, 42.061319], [1.116654, 1.725222, 28.586843], [1.107609, 1.731301, 36.600917], [1.106097, 1.731813, 44.611301], [3.987267, 1.157954, 27.591983], [3.971788, 1.141387, 35.648324], [3.972915, 1.144946, 43.637238], [1.680898, 4.507791, 28.513951], [1.687872, 4.518047, 36.515993], [1.693979, 4.530195, 44.463828], [4.545421, 3.93755, 27.518074], [4.552051, 3.928133, 35.563399], [4.543271, 3.942763, 43.532901], [5.270922, 5.554453, 21.974646], [5.094944, 5.336209, 30.069345], [5.09965, 5.337576, 38.084587], [5.158461, 5.354149, 46.041511], [3.549219, 2.662793, 30.065809], [3.54222, 2.666981, 38.084587], [3.514963, 2.711366, 46.026045], [0.06553, -0.033518, 24.073864], [0.00033, 0.000217, 32.077301], [0.00166, 0.005045, 40.071505], [2.800735, 2.810557, 24.074362], [2.82983, 2.829717, 32.077301], [2.827124, 2.83128, 40.073911], [2.924183, 2.856743, -0.03508], [0.00287, -0.003879, 28.06311], [0.00033, 0.000217, 36.082158], [0.015159, 5.8e-05, 44.037071], [2.836192, 2.836573, 28.060242], [2.82983, 2.829717, 36.082158], [2.815579, 2.837299, 44.055763], [2.901886, 5.412128, 26.011024], [2.879656, 5.397536, 34.07973], [2.883863, 5.397624, 42.067814], [5.572118, 2.530688, 26.048324], [5.570567, 2.543021, 34.07973], [5.560742, 2.550437, 42.063412], [2.798135, 0.216708, 22.045103], [2.776521, 0.26189, 30.067552], [2.780004, 0.261898, 38.084587], [2.79475, 0.271132, 46.03687], [0.098567, 3.11527, 30.069508], [0.089093, 3.116413, 38.084587], [0.068685, 3.10743, 46.112923]]}}, "run_times": ["r²SCAN relaxation of a strained layer in the DFT code, 4 runs (20 atoms): 49 to 105 s each on 16 vCPUs (AMD EPYC, Intel Xeon).", "r²SCAN bands and permittivity of a strained layer in the DFT code, 2 runs (20 atoms): 115 to 214 s each on 16 vCPUs (Intel Xeon).", "r²SCAN, HSE06, dielectric-dependent hybrid and spin–orbit levels of a strained layer in the DFT code, 2 runs (20 atoms): 235 to 267 s each on 16 vCPUs (Intel Xeon).", "r²SCAN relaxation of the superlattice (120 atoms): 289 s on 16 vCPUs (Intel Xeon)."]}